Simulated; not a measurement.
{"formula": "Ti2AlSn", "space_group": "P4/mmm", "property": "Mössbauer parameters", "of": {"nucleus": "119Sn"}, "method": {"name": "r²SCAN", "program": "dft", "known_error": "In our tests its isomer shifts missed 27 measured ones by 0.12 mm/s on average, and its splittings were typically a quarter off, and too large for tin(II)."}, "notes": ["The parameters are for atoms at rest. Velocities are for the γ ray of 23.87 keV. The splitting has the sign of eQVzz, for the excited level's tabulated quadrupole moment Q of −132 mb (Stone, IAEA, INDC(NDS)-0833, 2021).", "The hyperfine field rests on the calculated magnetic order, leaves out its orbital and dipolar parts, and isn't given as a value. At Sb in Pd₂MnSb it was 15% too large (Phys. Rev. C 13, OSTI 7362589).", "The isomer shift is against CaSnO₃ or SnO₂, from the density at the nucleus by a straight line that is fitted to the measured shifts of 27 sites. How well it ranks similar crystals hasn't been tested.", "Spin–orbit coupling is left out, which can move the gradients at and beside Sn. In our tests it moved some heavy elements' by next to nothing, and Bi's in Bi₂Se₃ by over half.", "The gradients are those of the magnetic state, whose order, uneven filling of the orbitals or slight distortion can give a site a gradient or an asymmetry that the structure's symmetry forbids."], "caution": "The crystal's structure or ground state is in some doubt; see the notes after the results.", "structure": {"cell": {"a": 4.098, "c": 4.166}, "sites": [["Ti", "2e", 0, 0.5, 0.5], ["Al", "1a", 0, 0, 0], ["Sn", "1c", 0.5, 0.5, 0]], "relaxed_in": "r²SCAN", "starting_structure": "a calculated one from the Alexandria database"}, "values": {"sites": {"Sn": {"isomer_shift_mm_per_s": 1.5, "quadrupole_splitting_mm_per_s": 1.11, "Vzz_1e21_V_per_m2": -13.4, "asymmetry": 0, "Vzz_axis": "along c", "contact_hyperfine_field_T": null}}}, "ground_state": {"method": "r²SCAN", "program": "dft", "energy_above_hull_meV_per_atom": 75, "magnetic_order": "antiferromagnetic", "kind_of_order_is_decided_in_this_method": false}, "notes_on_the_results": {"notes": ["At Sn the calculation gives a contact hyperfine field of zero.", "By Löwdin's projections, Sn's valence shell holds 1.24 s and 3.09 p electrons, of which the p orbital along the axis of Vzz holds 1.17 electrons, and the two across it 0.96 each on average. These counts move charge from anions to cations, so they compare only between sites with like neighbours, and to about 0.03 electron. In our tests such counts followed large changes of a gradient, but not always those of about 10%. In a few test crystals an s electron was worth about +3.6 mm/s of shift, and a p electron −0.4.", "The remaining notes are on the crystal's structure and ground state.", "The magnetic order is undecided, since the lowest states are too close to rank with confidence. Only some starts reach its moments, and DFT often gives such a metal moments that the real one lacks, so this one's may not be real."]}, "run_times": {"this_property": ["r²SCAN single point with electric field gradients, 2 runs (8 atoms, spin-polarised): 18 s (2,744 k-points) and 24 s (1,280 k-points) on 16 vCPUs.", "r²SCAN single point (8 atoms, 1,568 k-points, spin-polarised): 42 s on 16 vCPUs (Intel Xeon).", "Together these used 22 vCPU-minutes."]}}